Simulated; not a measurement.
{"formula": "Ag3BiTe3", "space_group": "R-3", "property": "surface energy and band edges", "of": {"face": "(1 0 -1 1)", "termination": "Te, with Ag at 0.33 Å beneath it as cut"}, "method": {"name": "r²SCAN+rVV10 on a slab, with HSE06 for the band edges that are marked so", "program": "dft", "known_error": "In our tests on ten faces, ionisation energies were on average 0.4 eV off in HSE06 and 0.8 in r²SCAN, and up to 1.1 and 1.7 too low (MgO), and seven faces' affinities 0.3 and 0.4 eV off on average, and up to 0.9 and 1.2; the surface energy is untested."}, "notes": ["The slab is bare and stoichiometric. A learned potential (PET-OMat) chose its cut and starting positions, from which r²SCAN+rVV10 relaxed it, with its middle held. A reconstruction may have been missed.", "The remaining notes are on the crystal's structure and ground state.", "The ground state's two gaps alone don't show whether spin–orbit coupling has inverted the bands.", "r²SCAN+rVV10 puts Cu's and Ag's filled d levels too high, so such a compound's gap is typically 0.6 to 1.1 eV too narrow, and can close.", "With spin–orbit coupling a gap in r²SCAN+rVV10 is usually too narrow, unless the bands are inverted, so it needn't be nearer the real one than the gap without."], "caution": "Some of these results are doubtful; see the notes after them.", "values": {"surface_energy_J_per_m2": 0.38, "ionisation_energy_eV": 5.15, "electron_affinity_eV": 4.16, "ionisation_energy_hse06_eV": 5.31, "electron_affinity_hse06_eV": 4.03, "gap_at_face_eV": 0.99, "tensile_surface_stress_averaged_over_directions_N_per_m": -0.2, "outer_atoms_move_out_from_slab_middle_A": {"Te": 0.23}}, "structure": {"cell": {"a": 7.717, "c": 22.679}, "sites": [["Ag", "18f", 0.0085, 0.3693, 0.3658], ["Bi", "6c", 0, 0, 0.1681], ["Te", "18f", 0.0005, 0.685, 0.4256]], "relaxed_in": "r²SCAN+rVV10", "starting_structure": "a calculated one from the Alexandria database", "slab": {"atoms": 42, "thickness_A": 19.2, "surface_cell": {"a": 7.72, "b": 8.77, "gamma": 116.1}}}, "ground_state": {"method": "r²SCAN+rVV10", "program": "dft", "energy_above_hull_meV_per_atom": 35, "magnetic_order": "none"}, "notes_on_the_results": {"notes": ["Relaxing forms new Ag–Ag bonds of 2.95 Å in place of severed ones.", "It moves Ag atoms by up to 1.5 Å, so the values are of a face that has rearranged, and may no longer end as it was cut.", "The surface stress isn't converged with thickness: a thinner slab gives -0.5 N/m.", "The cut breaks 6.6 Ag–Te (2.93 Å) and 3.3 Bi–Te (3.12 Å) bonds per nm², besides 3.3 Ag–Ag (3.13 Å) contacts, for the two new faces together.", "The values leave out spin–orbit coupling, which takes the crystal's gap from 0.99 to 0.54 eV, and can move both band edges. If it inverts the bands, the real face may have states that cross the gap."]}, "run_times": {"this_property": ["The learned potential PET-OMat, first guess at the structure, which DFT may not use (14 atoms): 12 s on 4 vCPUs (Intel Xeon).", "The learned potential PET-OMat, screening and relaxations of candidate slabs, 3 runs (at most 128 atoms): from 1.8 min (1 face) to 9.4 min (14 faces) on 16 vCPUs (AMD EPYC), summing to 15 min.", "r²SCAN+rVV10 relaxation in a fixed cell, 7 runs (cell with vacuum): from 64 s (42 atoms, 4 k-points, 13 steps) to 6.8 min (112 atoms, 3 k-points, 11 steps) on 16 vCPUs, summing to 21 min.", "r²SCAN+rVV10 relaxation in a fixed cell (28 atoms, 6 k-points, cell with vacuum, 12 steps): 2.0 min on 4 vCPUs (AMD EPYC 9R45).", "r²SCAN+rVV10 single point, 9 runs (cell with vacuum): from 14 s (28 atoms, 4 k-points) to 4.2 min (112 atoms, 8 k-points) on 16 vCPUs (Intel Xeon), summing to 19 min.", "r²SCAN+rVV10 single point, 4 runs: from 14 s (14 atoms, 36 k-points) to 64 s (14 atoms, 128 k-points) on 4 vCPUs, summing to 2.9 min.", "r²SCAN+rVV10 single point with band energies, 4 runs (cell with vacuum): from 1.9 min (42 atoms, 9 k-points, bands at 20 k-points) to 9.3 min (112 atoms, 8 k-points, bands at 11 k-points) on 16 vCPUs (Intel Xeon), summing to 25 min.", "r²SCAN+rVV10 single point with band energies, 2 runs (14 atoms, bands at 1 k-point): 11 s (25 k-points) and 19 s (50 k-points) on 4 vCPUs (Intel Xeon).", "HSE06 single point with band energies (14 atoms, 50 k-points, bands at 7 k-points): 66 s on 16 vCPUs (Intel Xeon).", "HSE06 single point, 2 runs (cell with vacuum): 93 s (28 atoms, 4 k-points) and 9.2 min (70 atoms, 3 k-points) on 16 vCPUs (Intel Xeon).", "Together these used 25 vCPU-hours.", "These runs were for 4 cuts of its faces together."]}}